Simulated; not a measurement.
{"formula": "EuB6", "space_group": "Pm-3m", "property": "the elastic constants, and the bulk, shear and Young's moduli, in HSE06+D3", "method": {"name": "small strains in HSE06, starting from the crystal as relaxed in HSE06+D3", "program": "dft", "run_in": "HSE06+D3", "in_general": "The crystal is relaxed in HSE06, with D3 dispersion if its ground state is in HSE06+D3 or has layers, chains or molecules, and strained slightly along each independent direction, in its magnetic order. Each cell's atoms are relaxed on a coarse k-mesh, and r²SCAN's change of stress on a fine one corrects for that, except in magnetic, correlated or nearly gapless insulators. The moduli are Hill's means at 0 K. The DFT code relaxes the crystal and each strained cell's atoms, and gives the stresses. Our own scripts combine them and fit the constants."}, "caution": "Some of these results are doubtful; see the notes after them.", "structure": {"cell": {"a": 4.128}, "sites": [["Eu", "1a", 0, 0, 0], ["B", "6f", 0.2024, 0.5, 0.5]], "relaxed_in": "HSE06+D3", "starting_structure": "a measured one from the Crystallography Open Database"}, "values": {"bulk_modulus_in_HSE06+D3_in_GPa": 162, "shear_modulus_in_HSE06+D3_in_GPa": 122, "Young's_modulus_in_HSE06+D3_in_GPa": 293}, "notes_on_the_results": {"notes": ["The DFT code strained the relaxed crystal in HSE06+D3. Its largest moment is 6.86 μB. Its stresses are corrected for a coarse k-mesh by runs of r²SCAN+rVV10. r²SCAN has next to no gap there, so that correction is rough.", "Elastic constants in GPa (atoms relaxed under strains of about 2%): C₁₁ = 471, C₁₂ = 8.0, C₄₄ = 77.3.", "A polycrystal, by Hill's mean: bulk modulus 162 GPa, shear modulus 122 GPa, Young's modulus 293 GPa, Poisson's ratio 0.20.", "With 500 k-points on the coarse mesh in place of 256, the bulk and shear moduli are 160 and 123 GPa, and single strains' stiffnesses move by up to 2%.", "Held at the hybrid's lattice and not its own, and with its atoms relaxed, r²SCAN+rVV10 gives a bulk modulus of 167 GPa and a shear modulus of 120 GPa."], "on_the_method": {"caveats": ["The DFT code strained the relaxed crystal in HSE06+D3. Its largest moment is 6.86 μB. Its stresses are corrected for a coarse k-mesh by runs of r²SCAN+rVV10.", "r²SCAN has next to no gap there, so that correction is rough.", "With 500 k-points on the coarse mesh in place of 256, the bulk and shear moduli are 160 and 123 GPa, and single strains' stiffnesses move by up to 2%."]}}, "run_times": {"this_calculation": ["r²SCAN+rVV10 relaxation in a fixed cell for the elastic constants, 3 runs (7 atoms, 16×16×16 k-mesh, spin-polarised): from 29 s (3 steps) to 2.1 min (5 steps) on 16 vCPUs, summing to 3.9 min.", "HSE06+D3 relaxation in a fixed cell for the elastic constants, 3 runs (7 atoms, 256 k-points, spin-polarised): from 23 s (1 step) to 2.6 min (3 steps) on 16 vCPUs, summing to 5.5 min.", "r²SCAN+rVV10 single point for the elastic constants, 5 runs (7 atoms, spin-polarised): from 10 s (256 k-points) to 32 s (500 k-points) on 4 vCPUs (Intel Xeon), summing to 1.9 min.", "r²SCAN+rVV10 single point for the elastic constants, 3 runs (7 atoms, 16×16×16 k-mesh, spin-polarised): 10 to 29 s each on 16 vCPUs (AMD EPYC), summing to 64 s.", "HSE06+D3 single point for the elastic constants, 2 runs (7 atoms, 500 k-points, spin-polarised): 66 s to 1.9 min each on 16 vCPUs (AMD EPYC).", "Together these used 3.7 vCPU-hours."]}}